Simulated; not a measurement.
{"formula": "Co2PdBr6", "space_group": "C2/c", "property": "Bader charges", "method": {"name": "r²SCAN+U+rVV10 (U = 2.3 eV on Co), with Bader's analysis of the density", "program": "our DFT code", "known_error": "In our tests on over 100 crystals, our DFT code's and VASP's mean charges of an element differed by 0.01 e in the median, and by about 0.3 e at most, in perchlorates, where our DFT code's match a calculation with all the electrons."}, "notes": ["Sites are numbered by element in the order of the structure's list, and are given only where an element's atoms differ by 0.05 e or more.", "A Bader charge is not an oxidation state: in a salt it's usually smaller, and in an alloy it also counts how the atoms share the space.", "Our own script averages the atoms' charges, and gives any maximum of the density on a bond between two like atoms of a non-metal or metalloid to those atoms.", "The remaining notes are on the crystal's structure and ground state.", "In our tests on five chlorides and bromides, the gap in r²SCAN with a U was up to 1.5 eV too narrow.", "r²SCAN+U+rVV10 can choose the wrong magnetic order, or give one to a crystal that really has none."], "structure": {"cell": {"a": 12.32, "b": 10.869, "c": 7.287, "beta": 91.97}, "sites": [["Co", "8f", 0.1861, 0.0717, 0.3003], ["Pd", "4e", 0, 0.403, 0.25], ["Br", "8f", 0.1189, 0.4274, 0.6509], ["Br", "8f", 0.1202, 0.0958, 0.6088], ["Br", "8f", 0.1258, 0.2516, 0.1249]], "relaxed_in": "r²SCAN+U+rVV10 (U = 2.3 eV on Co)", "starting_structure": "a calculated one from the Alexandria database"}, "values": {"mean_charges_e": {"Co": 1.09, "Pd": 0.52, "Br": -0.45}, "charges_of_unlike_sites_e": {"Br1": -0.4, "Br2": -0.54, "Br3": -0.41}, "mean_basin_volumes_Å3": {"Co": 14.1, "Pd": 18.3, "Br": 32.9}}, "ground_state": {"method": "r²SCAN+U+rVV10", "program": "our DFT code", "energy_above_hull_meV_per_atom": 91, "magnetic_order": "antiferromagnetic"}, "run_times": {"this_property": ["Our DFT code, r²SCAN+U+rVV10 single point with Bader charges (18 atoms, 80 k-points, spin-polarised): 86 s on 16 vCPUs (Intel Xeon)."]}}